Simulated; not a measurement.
{"property": "hyperfine couplings of a paramagnetic defect, as ESR and ENDOR would see them", "host": "β-Ga₂O₃", "formula": "Ga2O3", "defect": "Al on a site of Ga next to Mg on a site of Ga", "symbol": "Al_Ga–Mg_Ga", "charge": 1, "spin_S": "1", "lies_on": "site 2 of Ga's 2 kinds (6 O at a mean 2.00 Å in the crystal) and site 2 of Ga's 2 kinds (6 O at a mean 2.00 Å in the crystal)", "method": "Every coupling is calculated by DFT, and not measured, in the plane-wave PAW program VASP 6.6.1 (a patched build), with the tensors as in Szász, Hornos, Marsman and Gali (Phys. Rev. B 88, 075202). Each is under its method's name: the screened hybrid HSE06; DD-PBE0, an unscreened hybrid with a share of 1/ε∞ = 0.265 of exact exchange (with ε∞ from r²SCAN in our DFT code); the meta-GGA r²SCAN; or the GGA PBEsol. With less exact exchange a trapped carrier tends to spread further. The cell has 170 sites, on r²SCAN's lattice from our DFT code, with the Γ point alone, a cutoff of 405 eV and the PAW files Al_GW, Ga_d_GW, Mg_pv and O. The starting structure and the spin came from an earlier search over sites, shapes and spins, in r²SCAN and HSE06 in our DFT code. HSE06 relaxed it at that spin, aiming at forces under 0.05 eV/Å. Each method was then made self-consistent at that one structure and spin, from HSE06's orbitals. The contact term includes VASP's perturbative term for the core's polarisation at O, which VASP finds with a GGA's potential in every method. It leaves out the frozen core's polarisation at Al, Ga and Mg. No zero-field splitting is given, since this method can't give one for spins on heavier atoms or on separate anions. The calculation is scalar-relativistic, with no spin–orbit coupling, and so has no g shift and no orbital term. It has no vibrations either. Nuclear spins, moments and abundances are from EasySpin's table, after Stone (IAEA INDC(NDS)-0658 and 0650).", "lab_check": "For nuclei other than transition-metal guests' own, the method passed its check against 73 measured couplings of 45 centres: HSE06's median error in a coupling's size was 7%, with 65 within 30%. DD-PBE0's was 7%, r²SCAN's 10% and PBEsol's 19%. HSE06's median error in 16 measured quadrupole couplings' sizes was 8%, and 58 of 71 centres had the point group of their source's model. Signs weren't checked, and many of the measured values were read from abstracts or from others' tables. Another 8 measured centres have no finished calculation.", "known_error": "In tests in HSE06 on a few centres, the largest coupling of the atom with the most spin changed by up to 7% in a cell twice as large (5 centres, in SiC, AlN, Si₃N₄ and HfO₂), by up to 3% with a higher cutoff and finer grids (9 centres), and by under 1% when relaxed further (10). In the first two of those tests, weaker couplings changed by up to 11% and 6%. All of those were at the Γ point. For five more centres in smaller cells of InGaZnO₄, In₂O₃ and ZnO, three of them at a mean-value point, the higher cutoff and finer grids changed none by over 4%. In narrower gaps the spin reaches further, and the errors are larger: for Se⁺ in Si, in PBEsol, 512 sites on a mesh changed the nearest Si's coupling by about 20%, and a weaker one by over a factor of two. Each PAW file was tested on a few small radicals or free ions, against all-electron X2C in PySCF in the same functional, with the coupling's operator by our own code. Each isotope below has VASP's error in a for the worst test with s-like spin, and for the worst with pure p or d spin, whose a comes from polarisation alone, where there was such a test. Those errors are percentages of the all-electron HSE06 value, and a positive one lies on the side away from zero. With p or d spin, much of r²SCAN's and PBEsol's difference from HSE06 in a is this error in the core's treatment, so b and the atoms' spins compare the functionals more fairly. The field gradients weren't tested in that way. Quadrupole couplings of B, Zn, Ga, Ge and In may be somewhat off. Searching 61 defects again, with three times the random moves, found a lower state at 7 of their 183 stable charges (4%).", "definitions": "Couplings are for H = S·A·I, with the state's whole spin S, and include the sign of the isotope's magnetic moment. The isotropic part a is the contact term. The axial part b is half of the dipolar principal value of largest size, so an axial tensor has a + 2b along its axis and a − b across it. At g = 2, 28.0 MHz splits a line by 1 mT. Vzz is the electric field gradient's principal value of largest size, and η is |Vxx − Vyy|/|Vzz|. In the methods other than HSE06, b and Vzz are from the principal values whose axes lie nearest to HSE06's. An atom's spin is the net spin, in electrons, of all the space that is nearer to it than to any other atom, so a vacancy's is shared among its neighbours. The parts by angular momentum are those within its PAW sphere, which misses much of a diffuse orbital and can take in some of a neighbour's. Places are in Å from the defect's middle. They and the axes are in the Cartesian frame of the primitive cell below. A small v is a vacancy.", "notes": ["The quadrupole coupling of Al may be somewhat too small, through its PAW file."], "structure_in_HSE06": {"in_words": "One Mg lies on a 6-fold site of Ga, with 6 O at 1.96 to 2.16 Å. One Al lies on a 6-fold site of Ga, with 6 O at 1.88 to 2.00 Å. Those two atoms are 3.11 Å apart.", "atoms_as_element_x_y_z_spin": ["Mg -0.01 -1.56 0.02 -0.01", "Al 0.01 1.56 -0.02 -0.01", "O -1.80 1.43 -0.48 0.05", "O 0.33 2.94 -1.25 0.00", "O -0.15 2.96 1.27 0.00", "O 1.87 1.45 0.47 0.02", "O -0.14 0.08 1.26 0.00", "O -1.88 -1.59 -0.55 0.05", "O 0.29 0.09 -1.35 0.86", "O 1.94 -1.57 0.53 0.02", "O -0.13 -3.18 1.28 0.00", "O 0.32 -3.13 -1.39 0.88"]}, "spin_on_all_atoms_by_element": {"HSE06": {"Al": -0.01, "Ga": -0.02, "Mg": -0.01, "O": 2.04}, "DD-PBE0": {"Al": -0.01, "Ga": -0.02, "Mg": -0.01, "O": 2.04}, "r²SCAN": {"Al": -0.01, "Ga": -0.03, "Mg": -0.01, "O": 2.05}, "PBEsol": {"Al": -0.01, "Ga": -0.02, "Mg": -0.01, "O": 2.03}}, "isotopes": {"²⁷Al": {"I": "5/2", "γ/2π_MHz/T": 11.103, "Q_barn": 0.1466, "natural_abundance_percent": 100.0, "tests_on_radicals": {"with s-like spin": {"all_electron_a_in_HSE06_MHz": 640, "VASP's_error_percent": {"HSE06": -1, "r²SCAN": -5, "PBEsol": 0}}, "with pure p spin": {"all_electron_a_in_HSE06_MHz": -118, "VASP's_error_percent": {"HSE06": 4, "r²SCAN": 11, "PBEsol": -4}}, "VASP's_error_in_b_in_HSE06_percent": 0}}, "²⁵Mg": {"I": "5/2", "γ/2π_MHz/T": -2.608, "Q_barn": 0.199, "natural_abundance_percent": 10.0, "tests_on_radicals": {"with s-like spin": {"all_electron_a_in_HSE06_MHz": -177, "VASP's_error_percent": {"HSE06": 0, "r²SCAN": -6, "PBEsol": 0}}, "VASP's_error_in_b_in_HSE06_percent": 1}}, "¹⁷O": {"I": "5/2", "γ/2π_MHz/T": -5.774, "Q_barn": -0.0256, "natural_abundance_percent": 0.038, "tests_on_radicals": {"with s-like spin": {"all_electron_a_in_HSE06_MHz": -275, "VASP's_error_percent": {"HSE06": 3, "r²SCAN": 15, "PBEsol": 6}}, "with pure p spin": {"all_electron_a_in_HSE06_MHz": -58.8, "VASP's_error_percent": {"HSE06": 5, "r²SCAN": 69, "PBEsol": 19}}, "VASP's_error_in_b_in_HSE06_percent": 2}}, "⁶⁹Ga": {"I": "3/2", "γ/2π_MHz/T": 10.248, "Q_barn": 0.171, "natural_abundance_percent": 60.108, "tests_on_radicals": {"with s-like spin": {"all_electron_a_in_HSE06_MHz": 1783, "VASP's_error_percent": {"HSE06": -1, "r²SCAN": -3, "PBEsol": 0}}, "with pure p spin": {"all_electron_a_in_HSE06_MHz": -310, "VASP's_error_percent": {"HSE06": 22, "r²SCAN": 31, "PBEsol": 5}}, "VASP's_error_in_b_in_HSE06_percent": -2}}}, "about_the_shells": "No symmetry was imposed on the runs. The approximate point group has those of the crystal's operations that keep the nearby atoms within 0.07 Å (0.2 Å in a flexible network, if its bonds match), and the main spins and their couplings within 15%, in HSE06 or on a mesh if one was run. Spins and tensors are averaged over it, since the supercell and its k-point often have less symmetry than the defect. Where they split like nuclei by more than that, the group found is too low. A shell is the nuclei of one element that lie about as far from the defect's middle and whose principal values match within about 5% of the largest, by symmetry or by chance. Its values are their mean, and its place, neighbours and axis are those of one of them. Only the defect's own atoms, those with the most spin and the most strongly coupled are given, and none that lies nearly as close to the defect's image in the next cell. The values are for one frozen structure, whose spin can be gathered on fewer atoms than ESR finds. A real centre that hops or tunnels between like distortions shows their average, and one on another of the host's sites may differ.", "approximate_point_group": "C1", "shells": [{"nucleus": "²⁷Al", "count": 1, "role": "the defect's own", "place_Å": "0.01 1.56 -0.02", "from_the_nearest_atom_with_the_most_spin_Å": 4.9, "neighbours": "6 O at 1.88 to 2.00 Å", "spin_on_each_atom": {"HSE06": -0.007, "DD-PBE0": -0.007, "r²SCAN": -0.007, "PBEsol": -0.005}, "spin_in_its_sphere_in_HSE06": {"s": -0.002, "p": -0.004, "d": -0.002}, "isotropic_a_MHz": {"HSE06": -7.95, "DD-PBE0": -7.9, "r²SCAN": -7.87, "PBEsol": -7.13}, "axial_b_MHz": {"HSE06": 0.58, "DD-PBE0": 0.59, "r²SCAN": 0.42, "PBEsol": 0.3}, "principal_values_in_HSE06_MHz": [-8.57, -8.49, -6.8], "axis_of_b_in_HSE06": "-0.19 0.79 0.59", "quadrupole_coupling_eQVzz/h_MHz": {"HSE06": 4.68, "DD-PBE0": 4.75, "r²SCAN": 3.83, "PBEsol": 3.08}, "η_in_HSE06": 0.16}, {"nucleus": "²⁵Mg", "count": 1, "role": "the defect's own", "place_Å": "-0.01 -1.56 0.02", "from_the_nearest_atom_with_the_most_spin_Å": 2.14, "neighbours": "6 O at 1.96 to 2.16 Å", "spin_on_each_atom": {"HSE06": -0.007, "DD-PBE0": -0.007, "r²SCAN": -0.008, "PBEsol": -0.006}, "spin_in_its_sphere_in_HSE06": {"s": -0.002, "p": -0.002, "d": -0.001}, "isotropic_a_MHz": {"HSE06": 1.94, "DD-PBE0": 1.91, "r²SCAN": 1.84, "PBEsol": 1.61}, "axial_b_MHz": {"HSE06": 0.13, "DD-PBE0": 0.14, "r²SCAN": 0.09, "PBEsol": 0.05}, "principal_values_in_HSE06_MHz": [2.2, 1.91, 1.7], "axis_of_b_in_HSE06": "0.98 0.01 0.21", "quadrupole_coupling_eQVzz/h_MHz": {"HSE06": -10.4, "DD-PBE0": -10.4, "r²SCAN": -9.47, "PBEsol": -7.57}, "η_in_HSE06": 0.71}, {"nucleus": "¹⁷O", "count": 1, "role": "the one with the most spin in HSE06", "place_Å": "0.32 -3.13 -1.39", "neighbours": "2 Ga at 1.92 to 2.11 Å and 1 Mg at 2.14 Å", "spin_on_each_atom": {"HSE06": 0.88, "DD-PBE0": 0.89, "r²SCAN": 0.757, "PBEsol": 0.564}, "spin_in_its_sphere_in_HSE06": {"s": 0.013, "p": 0.699}, "isotropic_a_MHz": {"HSE06": -26.3, "DD-PBE0": -27.0, "r²SCAN": -46.8, "PBEsol": -11.5}, "core's_part_of_a_in_HSE06_MHz": 55.3, "axial_b_MHz": {"HSE06": -64.9, "DD-PBE0": -65.6, "r²SCAN": -56.6, "PBEsol": -41.0}, "principal_values_in_HSE06_MHz": [-156, 39.1, 38.1], "axis_of_b_in_HSE06": "1.00 -0.03 -0.07", "quadrupole_coupling_eQVzz/h_MHz": {"HSE06": -14.0, "DD-PBE0": -14.3, "r²SCAN": -11.5, "PBEsol": -7.01}, "η_in_HSE06": 0.4}, {"nucleus": "¹⁷O", "count": 1, "place_Å": "0.29 0.09 -1.35", "from_the_nearest_atom_with_the_most_spin_Å": 3.23, "neighbours": "1 Ga at 1.93 Å, 1 Al at 2.00 Å and 1 Mg at 2.16 Å", "spin_on_each_atom": {"HSE06": 0.857, "DD-PBE0": 0.868, "r²SCAN": 0.725, "PBEsol": 0.547}, "spin_in_its_sphere_in_HSE06": {"s": 0.013, "p": 0.683}, "isotropic_a_MHz": {"HSE06": -26.4, "DD-PBE0": -27.1, "r²SCAN": -45.3, "PBEsol": -11.1}, "core's_part_of_a_in_HSE06_MHz": 54.1, "axial_b_MHz": {"HSE06": -63.8, "DD-PBE0": -64.6, "r²SCAN": -54.7, "PBEsol": -40.1}, "principal_values_in_HSE06_MHz": [-154, 37.8, 37.0], "axis_of_b_in_HSE06": "1.00 0.01 -0.05", "quadrupole_coupling_eQVzz/h_MHz": {"HSE06": -13.8, "DD-PBE0": -14.1, "r²SCAN": -11.1, "PBEsol": -7.03}, "η_in_HSE06": 0.44}, {"nucleus": "⁶⁹Ga", "count": 1, "place_Å": "-0.13 -3.11 -3.26", "from_the_nearest_atom_with_the_most_spin_Å": 1.92, "neighbours": "4 O at 1.81 to 1.92 Å", "spin_on_each_atom": {"HSE06": -0.005, "DD-PBE0": -0.005, "r²SCAN": -0.006, "PBEsol": -0.003}, "spin_in_its_sphere_in_HSE06": {"s": -0.005, "p": -0.01, "d": 0.006}, "isotropic_a_MHz": {"HSE06": -38.8, "DD-PBE0": -38.5, "r²SCAN": -40.0, "PBEsol": -31.6}, "axial_b_MHz": {"HSE06": 1.07, "DD-PBE0": 1.08, "r²SCAN": 0.98, "PBEsol": 0.96}, "principal_values_in_HSE06_MHz": [-40.8, -39.0, -36.7], "quadrupole_coupling_eQVzz/h_MHz": {"HSE06": 33.7, "DD-PBE0": 34.1, "r²SCAN": 29.6, "PBEsol": 25.4}, "η_in_HSE06": 0.24}, {"nucleus": "⁶⁹Ga", "count": 1, "place_Å": "-0.12 -0.04 -3.23", "from_the_nearest_atom_with_the_most_spin_Å": 3.63, "neighbours": "4 O at 1.80 to 1.93 Å", "spin_on_each_atom": {"HSE06": -0.006, "DD-PBE0": -0.005, "r²SCAN": -0.006, "PBEsol": -0.003}, "spin_in_its_sphere_in_HSE06": {"s": -0.004, "p": -0.009, "d": 0.005}, "isotropic_a_MHz": {"HSE06": -37.6, "DD-PBE0": -37.3, "r²SCAN": -38.3, "PBEsol": -30.4}, "axial_b_MHz": {"HSE06": 1.03, "DD-PBE0": 1.04, "r²SCAN": 0.96, "PBEsol": 0.94}, "principal_values_in_HSE06_MHz": [-39.6, -37.7, -35.6], "quadrupole_coupling_eQVzz/h_MHz": {"HSE06": 34.1, "DD-PBE0": 34.5, "r²SCAN": 29.8, "PBEsol": 25.8}, "η_in_HSE06": 0.31}, {"nucleus": "⁶⁹Ga", "count": 1, "place_Å": "0.00 -4.71 -0.03", "from_the_nearest_atom_with_the_most_spin_Å": 2.11, "neighbours": "6 O at 1.93 to 2.11 Å", "spin_on_each_atom": {"HSE06": -0.006, "DD-PBE0": -0.006, "r²SCAN": -0.007, "PBEsol": -0.005}, "spin_in_its_sphere_in_HSE06": {"s": -0.002, "p": -0.005, "d": -0.001}, "isotropic_a_MHz": {"HSE06": -19.4, "DD-PBE0": -19.0, "r²SCAN": -20.5, "PBEsol": -21.3}, "axial_b_MHz": {"HSE06": 0.21, "DD-PBE0": 0.2, "r²SCAN": 0.29, "PBEsol": 0.2}, "principal_values_in_HSE06_MHz": [-19.7, -19.4, -19.0], "axis_of_b_in_HSE06": "0.10 0.92 0.38", "quadrupole_coupling_eQVzz/h_MHz": {"HSE06": 20.5, "DD-PBE0": 20.8, "r²SCAN": 17.8, "PBEsol": 14.6}, "η_in_HSE06": 0.19}, {"nucleus": "¹⁷O", "count": 1, "place_Å": "-1.80 1.43 -0.48", "from_the_nearest_atom_with_the_most_spin_Å": 5.12, "neighbours": "2 Ga at 1.86 to 1.87 Å and 1 Al at 1.88 Å", "spin_on_each_atom": {"HSE06": 0.055, "DD-PBE0": 0.051, "r²SCAN": 0.085, "PBEsol": 0.105}, "spin_in_its_sphere_in_HSE06": {"s": 0.002, "p": 0.049}, "isotropic_a_MHz": {"HSE06": -5.2, "DD-PBE0": -5.27, "r²SCAN": -7.18, "PBEsol": -4.26}, "core's_part_of_a_in_HSE06_MHz": 4.06, "axial_b_MHz": {"HSE06": -4.96, "DD-PBE0": -4.68, "r²SCAN": -7.19, "PBEsol": -8.23}, "principal_values_in_HSE06_MHz": [-15.1, -0.26, -0.23], "axis_of_b_in_HSE06": "-0.63 0.42 0.65", "quadrupole_coupling_eQVzz/h_MHz": {"HSE06": 5.87, "DD-PBE0": 5.9, "r²SCAN": 5.14, "PBEsol": 4.65}, "η_in_HSE06": 0.14}], "agreement_between_methods": {"about": "Each is against HSE06. The overlap is 1 − Σ|s − s′|/Σ(|s| + |s′|) over all atoms, and is 1 where their spins are the same. The counts and the mean are over the shells above that have a principal value of 5 MHz or more in HSE06, and the mean is of the changes' sizes, in the principal value whose axis lies nearest to that of HSE06's largest. DD-PBE0 has nearly HSE06's share of exact exchange in this host, so their agreement is little test.", "DD-PBE0": {"overlap_of_the_atoms'_spins": 0.99, "shells_with_the_same_sign_of_a": "7 of 7", "same_strongest_shell": true, "mean_change_in_the_largest_principal_value_percent": 1}, "r²SCAN": {"overlap_of_the_atoms'_spins": 0.87, "shells_with_the_same_sign_of_a": "7 of 7", "same_strongest_shell": true, "mean_change_in_the_largest_principal_value_percent": 9}, "PBEsol": {"overlap_of_the_atoms'_spins": 0.7, "shells_with_the_same_sign_of_a": "7 of 7", "same_strongest_shell": true, "mean_change_in_the_largest_principal_value_percent": 26}}, "host_crystal": {"space_group": "C2/m", "primitive_cell_Å": ["0.0000 3.0398 0.0000", "-1.3888 0.0000 5.6410", "6.1283 -1.5199 0.0022"], "supercell_matrix": [[-2, -2, -1], [-4, 1, 0], [1, -1, -2]], "nearest_image_Å": 12.6}, "run_times": ["a rough start in PBEsol or PBEsol+U, an HSE06 relaxation, and the couplings in HSE06 and then in the three other methods, in VASP (170 atoms): 6,151 s on 32 vCPUs (Intel Xeon)."]}